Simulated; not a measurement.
{"formula": "Rb3Mn2SnCl9", "space_group": "P-3m1", "property": "effective masses", "method": {"name": "r²SCAN+U+rVV10 without spin–orbit coupling or phonons, as the bare bands' conductivity masses, averaged over each edge's carriers at 300 K", "program": "The DFT code and BoltzTraP2 26.3.1", "known_error": "We have no test on magnets, whose masses depend strongly on the functional and the U."}, "notes": ["A carrier's mass is the harmonic mean over directions.", "The distance to the next band is the least at one k-point, among the states within 0.1 eV of the edge.", "Spin–orbit coupling on its heavy atoms can change the masses markedly.", "The moments are held in their order, which a real crystal may have lost at 300 K. Another order, even of nearly the same energy, can halve or double a heavy mass.", "These masses can depend strongly on the U, and with the same U two codes differed by a quarter in one of our tests. Real carriers in such a crystal may hop as small polarons, which are left out.", "The remaining notes are on the crystal's structure and ground state.", "In our tests on five chlorides and bromides, the gap in r²SCAN with a U was up to 1.5 eV too narrow.", "r²SCAN+U+rVV10 can choose the wrong magnetic order, or give one to a crystal that really has none."], "structure": {"cell": {"a": 7.307, "c": 9.049}, "sites": [["Rb", "1a", 0, 0, 0], ["Rb", "2d", "1/3", "2/3", 0.3254], ["Mn", "2d", "1/3", "2/3", 0.8454], ["Sn", "1b", 0, 0, 0.5], ["Cl", "3e", 0.5, 0, 0], ["Cl", "6i", 0.174, 0.826, 0.6817]], "relaxed_in": "r²SCAN+U+rVV10 (U = 1.7 eV on Mn)", "starting_structure": "a calculated one from the Alexandria database"}, "values": {"electron_mass_mₑ": 0.88, "electron_masses_by_direction_mₑ": {"in the ab plane": 0.81, "along c": 1.0}, "electron_density_of_states_mass_mₑ": 1.3, "effective_density_of_conduction_states_at_300_K_per_cm3": 3.8e+19, "conduction_bottom_at": "A", "distance_to_the_next_conduction_band_of_its_spin_eV": 0.37, "hole_mass_mₑ": 1.4, "hole_masses_by_direction_mₑ": {"in the ab plane": 0.96, "along c": 7.0}, "hole_density_of_states_mass_mₑ": 2.2, "effective_density_of_valence_states_at_300_K_per_cm3": 8.5e+19, "valence_top_at": "K", "distance_to_the_next_valence_band_of_its_spin_eV": 1.21}, "ground_state": {"method": "r²SCAN+U+rVV10", "program": "dft", "energy_above_hull_meV_per_atom": 29, "magnetic_order": "antiferromagnetic"}, "run_times": {"this_property": ["r²SCAN+U+rVV10 single point with band energies, 5 runs (15 atoms, 100 k-points, spin-polarised): from 29 s (bands at 257 k-points) to 2.6 min (bands at 320 k-points) on 16 vCPUs, summing to 7.3 min.", "BoltzTraP2, band interpolation and Boltzmann transport (15 atoms, 8 bands, 388 irreducible k-points): 4 s on 4 vCPUs (Intel Xeon).", "Together these used 1.9 vCPU-hours."]}}